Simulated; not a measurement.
{"formula": "CuMnGeS4", "space_group": "Imma", "property": "electric field gradients and quadrupole couplings", "method": {"name": "r²SCAN", "program": "dft", "known_error": "In our tests on 74 crystals, none a known magnet or with a U, 83 quadrupole couplings lay typically 10% from the measured ones, but small ones can be far off, and in four salts with nearly degenerate d orbitals Fe's Mössbauer splittings were mostly 1.6 to 3 times too large."}, "notes": ["The gradients are for atoms at rest. Vzz is the tensor's principal value of largest size. A coupling is the size of eQVzz/h, for the isotope's tabulated quadrupole moment Q (Stone, IAEA, INDC(NDS)-0833, 2021). A site's number counts its element's sites in the structure's order.", "The gradients are those of the magnetic state, whose order, uneven filling of the orbitals or slight distortion can give a site a gradient or an asymmetry that the structure's symmetry forbids. Where it makes a site's atoms differ, the largest is given. An NQR line leaves out the hyperfine field of that order, which would split it.", "The remaining notes are on the crystal's structure and ground state.", "Without a U, r²SCAN can turn an insulating sulfide or selenide with moments into a metal, as r²SCAN did GaV₄S₈ in our tests, though most such metals had no gap in HSE06 either.", "r²SCAN can give a metal moments that are too large, or that the real one lacks, and can choose the wrong order."], "caution": "Some of these results are doubtful; see the notes after them.", "structure": {"cell": {"a": 7.064, "b": 7.102, "c": 9.876}, "sites": [["Cu", "4e", 0, 0.25, 0.6307], ["Mn", "4c", 0.25, 0.25, 0.25], ["Ge", "4a", 0, 0, 0], ["S", "8h", 0, 0.0142, 0.2433], ["S", "8i", 0.2409, 0.25, 0.0081]], "relaxed_in": "r²SCAN", "starting_structure": "a calculated one from the Alexandria database"}, "values": {"sites": {"Cu": {"Vzz_1e21_V_per_m2": 0.26, "asymmetry": 0.28, "Vzz_axis": "along b", "isotope": "63Cu", "quadrupole_coupling_size_MHz": 1.37, "highest_NQR_line_MHz": 0.693}, "Mn": {"Vzz_1e21_V_per_m2": 0.39, "asymmetry": 0.04, "isotope": "55Mn", "quadrupole_coupling_size_MHz": 3.12, "highest_NQR_line_MHz": 0.936}, "Ge": {"Vzz_1e21_V_per_m2": -2.78, "asymmetry": 0.38, "isotope": "73Ge", "quadrupole_coupling_size_MHz": 13.2, "highest_NQR_line_MHz": 2.17}, "S1": {"Vzz_1e21_V_per_m2": 4.87, "asymmetry": 0.13, "isotope": "33S", "quadrupole_coupling_size_MHz": 8.18, "highest_NQR_line_MHz": 4.1}, "S2": {"Vzz_1e21_V_per_m2": -2.74, "asymmetry": 0.65, "isotope": "33S", "quadrupole_coupling_size_MHz": 4.61, "highest_NQR_line_MHz": 2.46}}}, "ground_state": {"method": "r²SCAN", "program": "dft", "energy_above_hull_meV_per_atom": 52, "magnetic_order": "ferromagnetic"}, "notes_on_the_results": {"notes": ["At Cu, a coarser mesh of k-points changes the gradient by 14%.", "By Löwdin's projections, Cu's d orbitals hold 9.71 electrons, and dxy + dx²−y² − (dxz + dyz)/2 − dz² is +0.02, with z along the axis of Vzz. These counts move charge from anions to cations, so they compare only between sites with like neighbours, and to about 0.03 electron. A positive imbalance makes Vzz more positive, but uneven p orbitals, which aren't counted, often outweigh it.", "At Mn, Ge, S1 and S2, a coarser mesh of k-points may change the gradient by up to a quarter, or by 0.04 × 10²¹ V/m² where it is small."]}, "run_times": {"this_property": ["r²SCAN single point with electric field gradients, 2 runs (14 atoms, spin-polarised): 37 s (7×7×7 k-mesh) and 65 s (9×9×9 k-mesh) on 16 vCPUs (AMD EPYC).", "r²SCAN single point (14 atoms, 7×7×7 k-mesh, spin-polarised): 39 s on 16 vCPUs (AMD EPYC).", "Together these used 38 vCPU-minutes."]}}